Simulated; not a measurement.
{"formula": "Sr2PdPt3Sn4", "space_group": "P-4m2", "property": "plasma frequency and Fermi velocity", "method": {"name": "r²SCAN", "program": "The DFT code and BoltzTraP2 26.3.1", "known_error": "In our tests on 28 metals, its plasma frequencies missed the measured ones by 13% in the median and were mostly too high, most of all in the magnets Fe and FeSn, at 1.7 and 2.6 times the measured."}, "notes": ["BoltzTraP2 interpolated the bands from 228 irreducible k-points. The sums over the Fermi surface are at 300 K, without spin–orbit coupling. The plasma frequency is Drude's, unscreened. All electrons are taken to have one mean free path λ, which isn't calculated. Correlations that make electrons heavier are left out."], "values": {"plasma_frequency_eV": 4.54, "rms_fermi_velocity_1e5_m_per_s": 6.53, "resistivity_times_mean_free_path_1e-16_ohm_m2": 16.0, "lowest_plasma_frequency_eV": 3.08, "highest_plasma_frequency_eV": 5.12, "resistivity_times_mean_free_path_along_best_axis_1e-16_ohm_m2": 12.1, "resistivity_times_mean_free_path_along_worst_axis_1e-16_ohm_m2": 44.0}, "structure": {"cell": {"a": 4.666, "c": 10.645}, "sites": [["Sr", "2g", 0, 0.5, 0.2451], ["Pd", "1a", 0, 0, 0], ["Pt", "1b", 0.5, 0.5, 0], ["Pt", "2g", 0, 0.5, 0.6273], ["Sn", "1c", 0.5, 0.5, 0.5], ["Sn", "1d", 0, 0, 0.5], ["Sn", "2g", 0, 0.5, 0.8774]], "relaxed_in": "r²SCAN", "starting_structure": "a calculated one from the Alexandria database"}, "ground_state": {"method": "r²SCAN", "program": "dft", "energy_above_hull_meV_per_atom": 0, "magnetic_order": "none"}, "notes_on_the_results": {"notes": ["The plasma frequency is 5.12 eV in the ab plane and 3.08 along c, with a root mean square of 4.54. On their own k-mesh, these sums have 0.43 states per eV and atom at the Fermi level.", "The resistivity times λ is 12.1 × 10⁻¹⁶ Ω m² in the ab plane and 44.0 along c, with a harmonic mean of 16.0."]}, "run_times": {"this_property": ["r²SCAN single point with band energies (10 atoms, 196 k-points, bands at 40 k-points): 33 s on 4 vCPUs (AMD EPYC).", "r²SCAN single point with band energies, 4 runs (10 atoms, 196 k-points): from 16 s (bands at 105 k-points) to 43 s (bands at 320 k-points) on 16 vCPUs (AMD EPYC), summing to 2.0 min.", "BoltzTraP2, band interpolation and Boltzmann transport, 3 runs (10 atoms, 7 bands): from 6 s (40 irreducible k-points) to 7 s (228 irreducible k-points) on 4 vCPUs (AMD EPYC), summing to 19 s.", "Together these used 35 vCPU-minutes."]}}